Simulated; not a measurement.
{"formula": "InOF", "space_group": "Fddd", "property": "core-level shift in X-ray photoemission", "of": {"line": "O 1s", "reference": "IrO₂, in space group 136"}, "method": {"name": "r²SCAN without spin–orbit coupling, with a core electron taken out of one atom in a supercell of 48 atoms, and the valence electrons relaxed (ΔSCF). Our own script subtracts the reference crystal's result", "program": "VASP 6.6.1, with our DFT code and pydefect 0.10.1 for a charged supercell's images", "known_error": "In our tests on 16 lines of oxides with a gap, 11 shifts were 0.4 to 1.5 eV above the measured ones, by 1.1 on average, and the others, which were Ti's and those of the narrow-gap Bi₂O₂Se, were up to 0.8 below them."}, "notes": ["The hole leaves the supercell charged. The screening part includes a correction of +0.70 eV for its periodic images, with the electrons' permittivity of 3.4 to 3.5 that our DFT code gives in r²SCAN.", "Counted from the valence band's top, as the known error's measurements of such crystals are too, a shift tells as much of that top as of the atom's charge. Counted from the Fermi level, as most spectra are, the line would lie higher by up to that top's real distance from the conduction band. The top is r²SCAN's, whose error differs between kinds of state, so a small shift between two crystals with unlike tops may be the functional's.", "A positive shift is a higher binding energy than the reference's. The initial-state part is from the level's depth in the ground state, and the screening part is positive where the hole is screened less well than in the reference. Satellites, vibrations and surfaces are left out.", "The level's depth is from the crystal's own cell, and the screening part from two runs of the supercell with the same settings, with the hole and without. There the hole's atom is a species of its own, and the others may have softer PAW files.", "The reference was calculated at its measured structure.", "The remaining notes are on the crystal's structure and ground state.", "The gap of an oxide of Zn, Cd, In or tetravalent Sn in r²SCAN is often half the real one."], "structure": {"origin_choice": 2, "cell": {"a": 7.06, "b": 8.392, "c": 10.225}, "sites": [["In", "16f", 0.125, 0.4246, 0.125], ["O", "16g", 0.125, 0.125, 0.4884], ["F", "16c", 0, 0, 0]], "relaxed_in": "r²SCAN", "starting_structure": "a measured one from the Crystallography Open Database"}, "values": {"binding_energy_from_the_valence_band_top_eV": 528.15, "binding_energy_shift_eV": -1.85, "initial_state_part_eV": -3.4, "screening_part_eV": 1.55, "counted_from": "the valence band's top", "reference_counted_from": "the Fermi level"}, "ground_state": {"method": "r²SCAN", "program": "our DFT code", "energy_above_hull_meV_per_atom": 0, "magnetic_order": "none"}, "run_times": {"this_property": ["Our DFT code, r²SCAN DFPT permittivity and Born charges with their ground state (12 atoms, 128 k-points, 128-point k-mesh for the field's response in a reduced basis): 2.4 min on 16 vCPUs (AMD EPYC).", "pydefect, image-charge correction: 2 s on 4 vCPUs (AMD EPYC).", "Its runs, timed or not, include those on its reference."]}}